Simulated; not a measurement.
{"formula": "Cu2HgGeSeS3", "space_group": "Cm", "property": "surface energy and band edges", "of": {"face": "(2 0 -1)", "terminations": ["HgGeS2, with S at 1.80 Å beneath it as cut", "Se, with 2 Cu at 0.22 Å beneath it as cut"]}, "method": {"name": "r²SCAN on a slab", "program": "dft"}, "notes": ["The cut breaks 4.8 Cu–S (2.30 Å), 2.4 Ge–Se (2.38 Å) and 2.4 Hg–S (2.57 Å) bonds per nm², for the two new faces together.", "The slab's two sides differ, so its energy and stress are their means, and any pair of numbers is in the order of the terminations.", "The slab is bare and stoichiometric. A learned potential (PET-OMat) chose its cut.", "The values leave out spin–orbit coupling.", "The remaining notes are on the crystal's structure and ground state.", "r²SCAN puts Cu's and Ag's filled d levels too high, so such a compound's gap is typically 0.6 to 1.1 eV too narrow, and can close."], "caution": "Some of these results are doubtful; see the notes after them.", "values": {"mean_surface_energy_J_per_m2": null, "ionisation_energy_eV": null, "electron_affinity_eV": null}, "structure": {"cell": {"a": 7.894, "b": 7.877, "c": 6.596, "beta": 126.21}, "sites": [["Cu", "4b", 0, 0.2351, 0], ["Hg", "2a", 0.4911, 0, 0.4839], ["Ge", "2a", 0.9815, 0, 0.4806], ["Se", "2a", 0.3548, 0, 0.7649], ["S", "2a", 0.8938, 0, 0.7505], ["S", "4b", 0.3546, 0.2751, 0.2156]], "relaxed_in": "r²SCAN", "starting_structure": "a calculated one from the Open Quantum Materials Database", "slab": {"atoms": 40, "thickness_A": 19.7, "surface_cell": {"a": 6.62, "b": 6.62, "gamma": 107.0}}}, "ground_state": {"method": "r²SCAN", "program": "dft", "energy_above_hull_meV_per_atom": 24, "magnetic_order": "none"}, "notes_on_the_results": {"notes": ["As cut, the slab seems to have an electric field inside, from a polar cut or from charge that passes between its sides, and it wasn't relaxed. Another termination of this face needn't have one. Such a field tilts a slab's levels, and makes its energy depend on its thickness. So its figures are unreliable, and none is given as a value."], "on_the_method": {"known_error": "None applies, since it gives no value."}}, "run_times": {"this_property": ["The learned potential PET-OMat, first guess at the structure, which DFT may not use (8 atoms): 7 s on 4 vCPUs (Intel Xeon).", "The learned potential PET-OMat, screening and relaxations of candidate slabs, 4 runs (at most 128 atoms): from 38 s (1 face) to 4.0 min (13 faces) on 16 vCPUs, summing to 7.6 min.", "r²SCAN single point, 26 runs: from 23 s (16 atoms, 105 k-points) to 8.6 min (80 atoms, 54 k-points, cell with vacuum) on 16 vCPUs (AMD EPYC), summing to 54 min.", "r²SCAN single point, 4 runs (8 atoms): from 31 s (225 k-points) to 43 s (210 k-points) on 4 vCPUs (AMD EPYC), summing to 2.6 min.", "r²SCAN relaxation in a fixed cell, 4 runs (12 k-points, cell with vacuum): from 92 s (48 atoms, 5 steps) to 4.6 min (80 atoms, 6 steps) on 16 vCPUs (AMD EPYC), summing to 12 min.", "r²SCAN single point with band energies, 2 runs (80 atoms, 15 k-points, bands at 17 k-points, cell with vacuum): 4.5 to 4.8 min each on 16 vCPUs (AMD EPYC).", "r²SCAN single point with band energies, 2 runs (8 atoms, bands at 1 k-point): 20 s (100 k-points) and 21 s (128 k-points) on 4 vCPUs (AMD EPYC).", "HSE06 single point with band energies, 2 runs (8 atoms, 100 k-points): 59 s (bands at 3 k-points) and 66 s (bands at 5 k-points) on 16 vCPUs (AMD EPYC).", "HSE06 single point, 3 runs: from 47 s (8 atoms, 100 k-points) to 84 min (48 atoms, 6 k-points, cell with vacuum) on 16 vCPUs (AMD EPYC), summing to 2.7 h.", "Together these used 66 vCPU-hours.", "These runs were for 7 cuts of its faces together."]}}